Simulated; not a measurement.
{"material": "amorphous Zr₅₄Cu₂₈Al₁₈", "nominal_atomic_percent": {"Al": 18.0, "Cu": 28.0, "Zr": 54.0}, "how_its_cells_were_made": "The learned potential PET-MAD-S 1.6 cooled 6 melts of about 100 atoms (starting temperature 2100 to 2300 K) at 24 to 26 K/ps, with its pressure corrected to DFT's, to 45% of their starting temperature, and then to 300 K in a few ps. VASP, in r²SCAN at one k-point, without spin, then relaxed each glass's atoms and volume at 0 K. So fast a quench leaves more disorder than a real glass has, and the composition may really crystallise or unmix.", "cell": "Number 6 of 6. One cell's values scatter about the glass's.", "atoms_in_the_cell": {"Al": 18, "Cu": 28, "Zr": 54}, "structure": {"method": "A learned potential's quench, relaxed in r²SCAN by VASP.", "cubic_cell_side_angstrom": 12.317, "positions_angstrom": {"Al": [[10.59, 0.33, 10.18], [12.13, 6.79, 9.19], [0.18, 2.86, 2.46], [6.87, 10.78, 4.52], [2.69, 11.37, 10.8], [0.34, 8.34, 1.27], [8.69, 1.69, 1.99], [0.41, 4.29, 9.32], [2.18, 8.04, 6.24], [8.58, 0.33, 6.38], [2.57, 0.21, 5.26], [5.85, 6.55, 0.21], [11.28, 4.89, 3.93], [4.89, 4.76, 7.81], [10.6, 7.59, 7.14], [3.04, 3.76, 10.1], [4.92, 2.73, 2.62], [6.59, 1.37, 9.22]], "Cu": [[10.35, 11.78, 7.89], [12.11, 8.92, 5.75], [4.65, 2.34, 8.34], [1.77, 10.47, 6.66], [9.24, 11.21, 11.68], [3.57, 7.61, 3.92], [6.13, 1.31, 1.07], [8.09, 3.51, 9.52], [0.61, 5.62, 1.55], [1.6, 5.93, 11.29], [10.09, 7.41, 4.56], [5.18, 11.49, 9.41], [6.22, 5.3, 5.82], [4.76, 7.44, 6.91], [8.72, 6.06, 6.16], [2.66, 1.84, 3.34], [8.5, 9.33, 3.23], [10.85, 6.82, 2.22], [8.99, 1.49, 8.65], [8.41, 7.87, 8.42], [3.91, 6.37, 11.02], [10.27, 4.02, 6.0], [6.62, 11.74, 11.38], [4.74, 11.57, 0.53], [7.29, 5.52, 8.15], [0.69, 8.58, 8.04], [9.19, 11.78, 4.01], [10.07, 11.7, 1.74]], "Zr": [[0.32, 11.03, 8.94], [5.35, 5.64, 3.13], [4.54, 9.17, 11.59], [6.56, 9.63, 7.3], [9.81, 8.91, 0.74], [4.54, 12.13, 3.16], [4.51, 1.42, 11.12], [2.59, 10.14, 1.2], [3.32, 5.58, 5.68], [0.26, 5.55, 6.57], [2.3, 3.3, 7.47], [8.21, 1.51, 11.52], [9.38, 9.87, 6.06], [2.63, 6.32, 8.7], [0.79, 7.13, 3.87], [2.72, 0.3, 8.09], [11.22, 1.32, 0.47], [8.38, 6.02, 11.05], [3.84, 4.13, 0.46], [0.53, 0.09, 2.94], [1.41, 8.65, 10.87], [11.19, 9.82, 3.3], [9.93, 5.14, 8.44], [1.06, 1.44, 10.26], [7.42, 11.3, 1.62], [10.33, 1.94, 4.28], [2.35, 1.07, 0.82], [5.48, 8.96, 2.33], [5.85, 4.23, 10.42], [5.86, 7.31, 9.44], [4.5, 2.76, 5.4], [8.08, 11.22, 9.15], [8.2, 4.34, 4.02], [6.94, 7.78, 4.97], [10.44, 3.43, 10.76], [11.94, 11.94, 5.71], [10.18, 4.2, 1.33], [7.44, 8.98, 11.52], [7.49, 3.04, 6.85], [11.27, 6.35, 11.76], [11.4, 2.13, 7.74], [2.94, 7.06, 1.26], [7.07, 3.97, 1.0], [3.55, 9.49, 8.49], [5.59, 0.17, 6.72], [0.8, 2.63, 5.18], [12.14, 10.91, 12.17], [10.39, 9.02, 9.88], [0.81, 3.59, 12.13], [1.8, 9.96, 4.0], [4.36, 9.82, 5.38], [2.46, 4.46, 3.16], [6.98, 1.46, 4.2], [8.1, 6.73, 2.07]]}}, "density": {"method": "The volume that VASP's r²SCAN gave after the learned potential's quench.", "known_error": "Against 31 measured amorphous metals it was 3% high on average, and its root-mean-square error in a change was 9%.", "g_per_cm3": 6.39}, "resistivity": {"method": "Calculated by the Kubo–Greenwood formula, in r²SCAN without spin, by our plane-wave PAW DFT code, at 500 eV on a shifted 3×3×3 mesh. The formula's delta function is broadened to a half-width of 0.1 eV at 1/e of its height. The conductivity is averaged over the axes. The structure is VASP's relaxed one, with no thermal motion, so the temperature enters only by the Fermi function. Spin–orbit coupling, localisation beyond the cell, and a real sample's impurities, voids and surfaces are left out.", "known_error": "It narrowly missed our bar on 93 measured amorphous metals with under 40% of Mn, Fe and Co. It was about 10% low on average, and the root-mean-square error of the logarithm was 26% (32% among films), against 53% for one constant. By a split made afterwards, the 71 that are based on transition metals give 21% against 28%, with 83% of clearly different pairs in the right order, where our bar is 85%. All ten that measure over 300 µΩ cm came out at 0.4 to 0.7 of that. Only one of the 93 held nitrogen, and none was a boride or phosphide of an early transition metal.", "at_300_k_microohm_cm": 176.0, "at_other_broadenings_microohm_cm": {"0.05 eV": 187.0, "0.2 eV": 170.0, "0.4 eV": 167.0}, "notes_on_the_results": {"cautions": ["Among the checked alloys that were calculated at 100 to 200 µΩ cm, one constant did as well as this method (22%), so a small difference from another such alloy may not be real."]}}, "density_of_states": {"method": "Our sums over the same levels, in r²SCAN without spin, by our plane-wave PAW DFT code, each broadened by exp(−x²/s²) with s = 0.15 eV, and counting both spins.", "known_error": "It wasn't checked against measurements. A measured Sommerfeld coefficient is larger than the bare one, by the electrons' coupling to vibrations and spins.", "at_the_fermi_level_per_ev_and_atom": 0.81}, "run_times": ["r²SCAN ground state and Kubo–Greenwood sums in our DFT code (100 atoms): 424 s on 16 vCPUs (Intel Xeon)."]}